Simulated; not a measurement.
{"formula": "CdAs2", "space_group": "I4_122", "property": "point defect", "of": {"defect": "O on As's site"}, "method": {"name": "HSE06 supercell at one k-point, with the atoms held where r²SCAN+rVV10 left them after a search in PBEsol, and corrected for its size", "program": "VASP 6.6.1, with our DFT code for the band gap and the permittivities, and pydefect 0.10.1 for the correction", "known_error": "Twenty donors' levels were 0.13 eV from measured ones on average, but the eight deeper than 0.1 eV were 0.3 off and the worst 1.2."}, "notes": ["Charges from +1 to −1 were calculated, in a supercell of 48 atoms whose images lie 11.3 Å apart. There, at one mean-value k-point, away from Γ, VASP relaxed ten defect structures with PBEsol, and then, with r²SCAN+rVV10, the best at each charge that the defect held. A relaxation stops, often at its first step in the second functional, once it is predicted to gain under 4 meV more in the first or 8 meV in the second, and that gain is counted. One that runs out of steps may have up to 50 meV left. The size correction (after Kumagai and Oba) uses a static permittivity of 17.2 to 18.6 by axis.", "A DX centre isn't ruled out, since the search has missed that deep state of charge −1 in other such donors. Only the nearest neighbours are listed, so longer bonds may be left out.", "A shallow level's depth isn't the hybrid's own, since the model takes its mass and permittivity from the study in r²SCAN."], "caution": "The crystal's structure or ground state is in some doubt; see the notes after the results.", "values": {"host_band_gap_eV": 0.93, "stable_charges": [1, 0], "further_charges_may_be_stable": true, "transition_levels": [{"charges": "+1/0", "above_valence_band_eV": 0.93, "below_conduction_band_eV": 0.0, "kind": "shallow donor"}]}, "structure": {"cell": {"a": 7.981, "c": 4.691}, "sites": [["Cd", "4a", 0, 0, 0], ["As", "8f", 0.4396, 0.25, 0.125]], "relaxed_in": "r²SCAN+rVV10", "starting_structure": "a calculated one from the Materials Project"}, "ground_state": {"method": "r²SCAN+rVV10", "program": "our DFT code", "energy_above_hull_meV_per_atom": 0, "magnetic_order": "none"}, "notes_on_the_results": {"notes": ["VASP then ran HSE06 on four of the defect's structures and on the perfect cell, with the atoms held. Those are the states that were stable in r²SCAN or might become so, and the hybrid hasn't tested any other charge. The valence-band top is the perfect cell's highest level, moved by r²SCAN's step from its k-point to the true top, and the gap of 0.9 eV is HSE06's by our DFT code.", "As the Fermi level rises through the gap, the defect's charge goes from +1 to 0. (+1/0) is shallow: no deeper state of its electron was found, and a hydrogen-like model with a calculated band mass of 0.23 free-electron masses binds it by under 0.01 eV. No negative state was found to be stable in the gap (though the crossing (+1/−1) lies only 0.22 eV inside the conduction band).", "Counting from the valence-band top, the study from r²SCAN+rVV10's energies, in the same gap, has (+1/0) shallow, under 0.01 eV from the conduction-band bottom by a hydrogen-like model.", "At a charge of +1, it has 2 As at 1.87 Å, where As had 2 As at 2.44 Å and 2 Cd at 2.70 Å, and lies 0.5 Å off the site.", "The remaining notes are on the crystal's structure and ground state.", "At its size, the gap in r²SCAN+rVV10 is typically 20 to 40% too narrow, by our tests, and can be under half the real one."]}, "run_times": {"this_property": ["Our DFT code, r²SCAN single point, 2 runs (6 atoms): 3 s (81 k-points) and 14 s (256 k-points) on 4 vCPUs (AMD EPYC).", "Our DFT code, r²SCAN single point with band energies, 3 runs (6 atoms): from 12 s (160 k-points, bands at 6 k-points) to 20 s (160 k-points, bands at 84 k-points) on 4 vCPUs (AMD EPYC), summing to 46 s.", "Our DFT code, HSE06 single point with band energies (6 atoms, 6×6×6 k-mesh, bands at 3 k-points): 85 s on 16 vCPUs (AMD EPYC).", "Our DFT code, r²SCAN DFPT Γ-point phonons, permittivity and Born charges with their ground state (6 atoms, 160 k-points, 1,215-point k-mesh for the density and further k-points of its own for the field's response): 59 s on 16 vCPUs (AMD EPYC).", "pydefect, finite-size charge corrections, 11 runs: 2 to 3 s each on 4 vCPUs (Intel Xeon), summing to 24 s.", "Its runs, timed or not, include those on the perfect crystal, and the semilocal search for the defect's structures."]}}